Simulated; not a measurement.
{"formula": "LuNbO4", "space_group": "I4_1/a", "property": "point defect", "of": {"defect": "Cl on O's site"}, "method": {"name": "r²SCAN supercell at one k-point, searched from several starting structures in PBEsol, relaxed in VASP, given its energies by single points in our DFT code, corrected for its size, and set against HSE06's band edges", "program": "VASP 6.6.1 for the supercells' structures, with our DFT code for their energies, our DFT code for the band edges and the permittivity, and pydefect 0.10.1 for the correction", "known_error": "Twenty donors' levels were 0.15 eV from measured ones on average, but the seven deeper than 0.1 eV were 0.4 off and the worst 1.4; formation energies were 0.5 eV off for Schottky and Frenkel pairs, nearly all in halides, and a like calculation of neutral oxygen vacancies was 0.8 eV off. All those tests but the oxygen vacancies' had VASP's energies for the supercells, and not our DFT code's. The cells weren't relaxed again in our DFT code, which would usually change the energies only slightly. A capture's relaxation and emission peak are more sensitive to that."}, "notes": ["Charges from +1 to −1 were calculated, in a supercell of 60 atoms whose images lie 9.8 Å apart. There, at one mean-value k-point, away from Γ, VASP relaxed eleven defect structures with PBEsol, and then, with r²SCAN, the best at each charge that the defect held. A relaxation stops, often at its first step in the second functional, once it is predicted to gain under 4 meV more in the first or 8 meV in the second, and that gain is counted. One that runs out of steps may have up to 50 meV left. The size correction (after Kumagai and Oba) uses a static permittivity of 15 to 23 by axis.", "The remaining notes are on the crystal's structure and ground state.", "In a wide-gap oxide of Ti, V, Nb, Ta, Mo or W, the gap in r²SCAN is typically 0 to 15% below the measured edge of absorption, by our tests."], "caution": "Some of these results are doubtful; see the notes after them.", "values": {"host_band_gap_eV": 5.35, "stable_charges": [1, 0, -1], "transition_levels": [{"charges": "+1/0", "above_valence_band_eV": 3.95, "below_conduction_band_eV": 1.4, "kind": "electron localised at the defect"}, {"charges": "0/-1", "above_valence_band_eV": null, "below_conduction_band_eV": null}], "formation_energy_with_fermi_level_at_valence_band_top_eV": {"+1": -1.53, "0": 2.43, "-1": 6.93}, "formation_energy_with_fermi_level_in_mid_gap_eV": 1.15, "growth_for_these_energies": {"favours_the_defect": "most", "chemical_potentials_from_elements_at_0_K_eV": {"Cl": -2.04, "O": -3.97}, "in_equilibrium_with": ["solid LuCl₃ from Alexandria", "solid Nb₂O₃ (structure by analogy)", "solid LuOCl (structure by analogy)"]}, "unpaired_electrons": {"+1": 0, "0": 1, "-1": 0}, "capture_of_a_carrier": {"charge_before": 0, "captures": "hole", "zero_phonon_line_eV": 3.95, "relaxation_energy_eV": 0.82, "mean_phonon_energy_meV": 72, "huang_rhys_factor": 11.4, "classical_barrier_to_nonradiative_capture_eV": 2.98, "emission_peak_if_radiative_eV": 3.13, "emission_width_at_300_K_eV": 0.61}}, "structure": {"origin_choice": 2, "cell": {"a": 5.134, "c": 10.816}, "sites": [["Lu", "4a", 0, 0.25, 0.125], ["Nb", "4b", 0, 0.25, 0.625], ["O", "16f", 0.1828, 0.0024, 0.2845]], "relaxed_in": "r²SCAN", "starting_structure": "a guess, made by putting other elements into another crystal's structure, and relaxing or resizing it with learned potentials"}, "ground_state": {"method": "r²SCAN", "program": "our DFT code", "energy_above_hull_meV_per_atom": 0, "magnetic_order": "none"}, "notes_on_the_results": {"notes": ["Aligned by the mean electrostatic potential, HSE06's valence-band top lies 0.72 eV below r²SCAN's, and its conduction-band bottom 0.46 eV above r²SCAN's, whose gap is 4.16 eV with the supercell's settings. Unless it is said below, a deep level stays put while those edges move, so its depth changes by that edge's shift.", "The formation energies and levels are from single points in our DFT code with r²SCAN, at the same k-point, on the structures that VASP relaxed: the perfect cell's and the defect's at charges of +1, 0 and −1, and also as the trapped electron distorts it. The elements' energies are our DFT code's too, as the chemical potentials are. The structures, the spins, the orbitals that decide which states count and the relaxation that follows a capture are VASP's. So are r²SCAN's own gap and band edges above, and the energy by which the perfect crystal traps a carrier, which therefore compares only roughly with the energies here.", "At the level (+1/0) the electron is localised on a single Nb (one with 1 Cl and 4 O neighbours). Its energy is taken from the orbital that it fills, in the distorted cell with that orbital empty, since r²SCAN would spread it out, and moves with the conduction-band bottom from r²SCAN to HSE06. The level (0/−1) isn't settled, since if the localised electron comes out too deep, it comes out too near the conduction band. The crossing (+1/−1) doesn't depend on that, and lies 4.23 eV above the valence-band top.", "At a charge of +1, it has 2 Nb at 2.40 to 2.86 Å, 2 Lu at 2.56 Å and 6 O at 2.69 to 2.89 Å, where O had 2 Nb at 1.88 to 2.70 Å, 2 Lu at 2.29 to 2.34 Å and 6 O at 2.67 to 2.78 Å. At a charge of −1, it has 2 Nb at 2.49 to 2.83 Å, 2 Lu at 2.58 to 2.66 Å and 8 O at 2.71 to 3.03 Å, where O had 2 Nb at 1.88 to 2.70 Å, 2 Lu at 2.29 to 2.34 Å and 8 O at 2.67 to 2.99 Å, and lies 0.3 Å off the site, and one Nb atom has moved 0.9 Å away from the defect's site. At a charge of 0 the defect has the localised electron. 76% of its orbital is on one Nb, with 7% on one O nearby. The Nb's 4 bonds to O, of 1.85 to 2.02 Å, lengthen by between 0.01 and 0.11 Å, and its bond to Cl, of 2.40 Å, shortens by 0.03 Å.", "At a charge of 0 the defect can capture a hole from the valence-band top, which frees 3.95 eV. The atoms then move, by 3.1 amu^½ Å in mass-weighted distance, and give 0.82 eV to phonons, so the emission peaks at 3.13 eV. Of that relaxation, 0.35 eV is the correction for the cell's size, mostly for the ions' polarisation beyond it. The motion and its forces are only those within the cell. By the forces that set off that motion, the phonons' mean energy is 72 meV, and so the Huang–Rhys factor is 11. That makes the band 0.57 eV wide at half its height in the cold, and 0.61 eV at 300 K. The two states' parabolas cross 3.0 eV up, which is the classical barrier to capture without light. Any error in HSE06's gap passes into these energies. Stiff modes rule the phonons' mean energy, so the Huang–Rhys factor is a lower bound. The hole is taken from its band's edge, though by this method it first traps itself in this crystal, by 0.35 eV, which would lower the zero-phonon line by as much. In our tests in GaN, this method's emission peaks were 0.15 to 0.9 eV too low.", "By this method an electron also traps itself in the perfect crystal, by 0.67 eV, so no more than the rest of its depth binds it to the defect.", "These numbers aren't settled, and are only for information. Counted from the valence-band top, the runs put the level (0/−1) at 4.51 eV.", "Cl₂ and O₂ are taken as no richer than at 1000 K and 1 bar, and all else is at 0 K. With the Fermi level less than 1.53 eV above the valence-band top its energy is below zero, so it would form until it had pushed the Fermi level back.", "The charge 0 is stable by only 0.28 eV, which is within this method's error, so it may not be stable at all. Only the nearest neighbours are listed, so longer bonds may be left out. In such a compound of Nb, HSE06's gap may be too wide as well as too narrow, and the levels' depths err with it. The edges' error also passes into the formation energies of charged states, and of those with a shallow or localised carrier.", "Another form of this crystal is 2 meV per atom lower, so this one may be unstable to a distortion that this supercell can't hold."]}, "run_times": {"this_property": ["Our DFT code, r²SCAN single point (12 atoms, 75 k-points): 7 s on 4 vCPUs (AMD EPYC).", "Our DFT code, HSE06 single point with band energies (12 atoms, 32 k-points, bands at 2 k-points): 26 s on 16 vCPUs (AMD EPYC).", "Our DFT code, r²SCAN single point with band energies (12 atoms, 128 k-points, bands at 4 k-points): 8 s on 4 vCPUs (AMD EPYC).", "Our DFT code, r²SCAN DFPT Γ-point phonons, permittivity and Born charges with their ground state (12 atoms, 75 k-points, further k-points of its own for the field's response): 24 s on 16 vCPUs (AMD EPYC).", "pydefect, finite-size charge corrections, 15 runs: 2 to 4 s each on 4 vCPUs (AMD EPYC), summing to 44 s.", "Our DFT code, r²SCAN single point, 5 runs (60 atoms, 1 k-point): from 16 s to 38 s (spin-polarised) on 4 vCPUs (Intel Xeon), summing to 2.0 min.", "Our DFT code, r²SCAN single point with band energies (12 atoms, 128 k-points, bands at 15 k-points): 6 s on 4 vCPUs (Intel Xeon).", "Its runs, timed or not, include those on the perfect crystal, and any on an element, but not those behind its hull of competing phases."]}}